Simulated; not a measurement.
{"property": "XPS core-level shifts at a defect", "host": "bulk hexagonal BN", "formula": "BN", "space_group": "P6_3/mmc", "defect": "C on a site of B next to a vacancy of B", "symbol": "C_B–v_B(-2)", "charge": -2, "series": ["Core-level shifts of C in bulk hexagonal BN", "Core-level shifts of the host's atoms around a guest on a site of B next to a vacancy of B in bulk hexagonal BN"], "method": "Every value is calculated by DFT, and not measured, in the plane-wave PAW program VASP 6.6.1. The cell has 168 sites, on the measured lattice (Wyckoff, Crystal Structures, volume 1, 1963), with one mean-value k-point, a cutoff of 410 eV and the PAW files B_GW, C and N. The start is the lowest state of this charge in an earlier search of many sites, shapes and spins, in r²SCAN and HSE06. Its relaxation is in the meta-GGA r²SCAN, as a closed shell. That state's bonds, charges and core levels are used to choose at most three atoms, within 5.5 Å of the defect. On that structure, r²SCAN, the screened hybrid HSE06 and the GGA PBEsol give each one's binding energy as the difference of two total energies (ΔSCF), without and with a whole core hole. Its electron leaves the cell, the valence electrons relax, and the atoms and the other core electrons are held. The hole has no spin, and there is no spin–orbit coupling. Such an energy holds a constant of the PAW file, so only its shift is given, from a reference in the same supercell. Our own code aligns each cell with the perfect one by its far atoms' core levels, and takes out the potential of a charged defect's images, as Kumagai and Oba's point charges (Phys. Rev. B 89, 195205) in the crystal's calculated static permittivity. Bader charges are from critic2, with the smooth valence density summed in the whole density's basins, so they can differ from all-electron ones. The warm-ups start from neutral atoms' density, which in a charged cell draws a harmless warning from VASP's mixer (BRMIX).", "definitions": "A positive shift is to a higher binding energy. It's that between two peaks of one sample, with one Fermi level, in the limit of few defects. A defect that moves the Fermi level also moves all the peaks together, which isn't counted. A charged defect's own potential is counted, with no screening by free carriers or by a nearby defect of the other sign. The initial-state part is from the Kohn–Sham core level in the ground state, and the screening part is the rest, which is negative where the electrons screen the hole better than at the reference. The final state is the one that an SCF with a closed shell reached, and there are no satellites, widths or intensities. Few atoms lie beside a dilute defect, so a shift doesn't show that its peak could be seen. A small v is a vacancy.", "lab_check": "This method missed its lab check, whose mark was a mean miss of 25%. On 36 shifts of a host's atom with one or two known bonds changed, r²SCAN's mean miss was 0.63 eV, or 56% of the measured shifts' mean size (59% in HSE06 and 52% in PBEsol). Of the 34 that were measured at 0.3 eV or more, it gave 33 the right sign and 1 almost no shift, but it gave the smaller shift of Si–H in silicon the wrong sign. All are lines of O, C, Si, Ge or As, so no metal's line was checked, and none was measured at a lone defect in a bulk crystal. They are of the same bond at a surface, at an interface or in a film, where its strain, screening and charge differ. Our shift was too large in 13 of the 14 where our defect was charged (mostly O–H), and too small in 15 of the 22 where it was neutral. On 6 shifts between two forms of a guest, mostly in heavily doped or implanted samples, r²SCAN's mean miss was 2.55 eV (89%), with every sign right. Most of that miss is from two shifts in SiO₂ between forms of opposite charge, which it made about 2.5 times too large.", "known_error": "In our tests in r²SCAN, a cell about twice as large moved 35 shifts at 16 charged defects by a mean 0.02 eV (1.5% of their mean size) and at most 0.08, and 12 shifts at 6 neutral ones by a mean 0.04 eV (6%) and at most 0.15, at a deep defect in silicon. A cutoff of 600 eV with harder PAW files for the light elements moved 20 shifts by a mean 0.01 eV (0.7%). Like atoms' core levels in the perfect cells differ by up to 0.04 eV, and mostly by under 0.01, so a shift of under 0.1 eV means little. Searching 61 defects again, with three times the random moves, found a lower state at 7 of their 183 stable charges (4%).", "notes": ["In our test on one pair of gas molecules, the frozen core of this PAW file for B made the B 1s shift 7% larger than all-electron ΔSCF's in PySCF."], "lines": [{"line": "C 1s", "atom": "C2", "which": "the defect's own C", "neighbours_in_r²SCAN": "3 N at 1.28 to 1.43 Å", "Bader_charge_in_r²SCAN_e": 1.61, "against": "the line of C_N(-1) in the same crystal", "note": "With the hole the lowest empty level lies only 0.08 eV in r²SCAN and 0.04 eV in PBEsol above the highest filled one, at this k-point. So some charge may have fallen towards that hole, or another final state may lie close by, and this shift is less sure.", "shift_eV": {"r²SCAN": 6.41, "HSE06": 6.63, "PBEsol": 5.95}, "agreement_between_methods": "The three methods agree on the sign. They span 0.68 eV, or 11% of their mean size.", "parts_in_r²SCAN_eV": {"initial_state": 6.22, "screening": 0.19}, "alignment_and_images_included_in_r²SCAN_eV": -0.71, "reference_sites_in_r²SCAN": [{"neighbours": "3 B at 1.46 Å", "Bader_charge_e": -2.5}]}, {"line": "N 1s", "atom": "N3", "which": "the N whose bonds the defect changes most, or one of several such, which is on or near a site of its own, 1.3 Å from the nearest part of the defect", "neighbours_in_r²SCAN": "1 C at 1.28 Å and 1 B at 1.41 Å", "Bader_charge_in_r²SCAN_e": -1.67, "against": "the line of N in the perfect crystal", "shift_eV": {"r²SCAN": -2.89, "HSE06": -2.93, "PBEsol": -2.86}, "agreement_between_methods": "The three methods agree on the sign. They span 0.07 eV, or 2% of their mean size.", "parts_in_r²SCAN_eV": {"initial_state": -2.75, "screening": -0.14}, "alignment_and_images_included_in_r²SCAN_eV": -1.43, "reference_sites_in_r²SCAN": [{"neighbours": "3 B at 1.45 Å", "Bader_charge_e": -2.22}]}, {"line": "B 1s", "atom": "B9", "which": "the B whose bonds the defect changes most, or one of several such, which is on or near a site of its own, 1.6 Å from the nearest part of the defect", "neighbours_in_r²SCAN": "4 N at 1.54 to 1.62 Å", "Bader_charge_in_r²SCAN_e": 2.24, "against": "the line of B in the perfect crystal", "shift_eV": {"r²SCAN": -1.81, "HSE06": -1.85, "PBEsol": -1.67}, "agreement_between_methods": "The three methods agree on the sign. They span 0.18 eV, or 10% of their mean size.", "parts_in_r²SCAN_eV": {"initial_state": -1.76, "screening": -0.05}, "alignment_and_images_included_in_r²SCAN_eV": -1.37, "reference_sites_in_r²SCAN": [{"neighbours": "3 N at 1.45 Å", "Bader_charge_e": 2.22}]}], "structure_in_r²SCAN": {"shape": "One N lies between the sites, with 3 B at 1.43 to 1.62 Å. One C lies on a 3-fold site of B, with 3 N at 1.28 to 1.43 Å. A 3-fold site of B is empty, 1.98 Å from the N and 2.48 Å from the C. A 3-fold site of N is empty, 1.01 Å from the N and 3.78 Å from the C. The two empty sites are 1.45 Å apart. Those two atoms are 4.15 Å apart.", "largest_force_eV_per_Å": 0.02, "triplet_above_the_closed_shell_at_this_structure_and_k_point_eV": 2.45, "nearest_and_most_shifted_atoms": {"columns": "atom, x, y and z (Å from the defect's middle), Bader charge (e), and initial-state shift (eV; B 1s, C 1s and N 1s) from its own site in the perfect crystal, or for one of the defect's own atoms from its reference", "rows": ["N1 1.098 -1.008 -0.725 -2.17 -3.16", "C2 -1.563 2.032 0.229 +1.61 +6.22", "N3 -0.446 1.417 0.133 -1.67 -2.75", "N4 -2.796 1.340 0.299 -1.82 -0.74", "B5 2.130 -0.202 -0.155 +2.21 -1.65", "N6 -1.628 3.459 0.253 -1.87 -0.34", "B7 0.924 -2.310 -0.138 +2.22 -1.81", "N8 -1.624 -0.919 0.522 -2.11 -4.69", "B9 0.859 -0.878 -2.321 +2.24 -1.76", "B10 -2.764 -0.194 0.361 +2.18 -2.56", "B11 0.830 2.027 0.108 +2.22 -1.70", "B12 -1.606 -2.264 0.254 +2.20 -2.82", "B13 -0.358 4.188 0.241 +2.21 -1.03", "N14 -0.341 -3.028 0.056 -2.21 -2.06", "N15 2.096 1.273 0.023 -2.20 -1.52", "N16 3.390 -0.878 0.239 -2.22 -1.57", "N17 0.841 -2.335 -2.861 -2.20 -2.19", "N18 2.112 -0.135 -2.869 -2.20 -2.17", "N19 -0.420 -0.141 -2.750 -2.20 -2.36"]}, "references": {"C_N(-1)": "One C lies on a 3-fold site of N, with 3 B at 1.46 Å."}, "primitive_cell_Å": ["2.5040 0.0000 0.0000", "-1.2520 2.1685 0.0000", "0.0000 0.0000 6.6610"], "supercell_matrix": [[-2, 3, -1], [-2, 3, 1], [5, 3, -1]], "nearest_image_Å": 12.8}, "run_times": ["r²SCAN relaxation in VASP, with core levels and a triplet's single point, 2 runs (167 to 168 atoms): 270 to 1,214 s each on 16 vCPUs (AMD EPYC, Intel Xeon).", "r²SCAN relaxation of the perfect cell in VASP, with core levels (168 atoms): 107 s on 16 vCPUs (AMD EPYC).", "r²SCAN single point in VASP, and its Bader charges in critic2, 3 runs (167 to 168 atoms): 124 to 213 s each on 16 vCPUs (AMD EPYC).", "r²SCAN single points without a core hole and with each, in VASP, from a semilocal warm-up, 4 runs (167 to 168 atoms): 329 to 904 s each on 16 vCPUs (AMD EPYC, Intel Xeon).", "HSE06 single point without a core hole, in VASP, from a semilocal warm-up, 3 runs (167 to 168 atoms): 433 to 569 s each on 16 vCPUs (AMD EPYC, Intel Xeon).", "HSE06 single point with a core hole, in VASP, from a semilocal warm-up, 6 runs (167 to 168 atoms): 303 to 587 s each on 16 vCPUs (AMD EPYC, Intel Xeon).", "PBEsol single points without a core hole and with each, in VASP, from a semilocal warm-up, 4 runs (167 to 168 atoms): 134 to 239 s each on 16 vCPUs (AMD EPYC, Intel Xeon).", "PBEsol single point without a core hole, in VASP, from a semilocal warm-up (168 atoms): 57 s on 16 vCPUs (AMD EPYC)."]}